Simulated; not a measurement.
{"formula": "Rb2TiSe3", "space_group": "P-1", "property": "spin–orbit splittings at the band edges", "method": {"name": "r²SCAN with spin–orbit coupling", "program": "dft", "known_error": "In our tests on 11 semiconductors with no atom heavier than tellurium, r²SCAN's split-off energies were typically 5% under the measured ones (in Carrier and Wei, arXiv:cond-mat/0403409), while its gaps are usually too narrow, and its spin splittings have had only one test against measurement (Sakano et al., arXiv:1205.3005)."}, "notes": ["The bands, and so the gap, were made self-consistent with spin–orbit coupling, with no atom moved.", "The crystal has an inversion, which with time reversal keeps every level twofold, so no band's spins are split.", "Coordinates of k are in the reciprocal axes of the conventional cell.", "The remaining notes are on the crystal's structure and ground state.", "The gap in r²SCAN+rVV10 is typically 20 to 30% too narrow, by our tests."], "structure": {"cell": {"a": 7.121, "b": 7.641, "c": 8.923, "alpha": 72.8, "beta": 69.95, "gamma": 66.08}, "sites": [["Rb", "2i", 0.0867, 0.1954, 0.1373], ["Rb", "2i", 0.3467, 0.5449, 0.3117], ["Ti", "2i", 0.3701, 0.0562, 0.6809], ["Se", "2i", 0.1635, 0.3722, 0.7259], ["Se", "2i", 0.2759, 0.949, 0.491], ["Se", "2i", 0.3825, 0.8242, 0.918]], "relaxed_in": "r²SCAN+rVV10", "starting_structure": "a guess, made by putting other elements into another crystal's structure, and relaxing or resizing it with learned potentials"}, "values": {"r²SCAN_gap_without_the_coupling_eV": 1.42, "r²SCAN_gap_with_the_coupling_eV": 1.41, "valence_top_at": "near k = (0.1, 0.29, 0.29)", "conduction_bottom_at": "Γ", "valence_spin_splitting_meV": 0, "valence_spin_splitting_coefficient_α_eV_Å": 0, "conduction_spin_splitting_meV": 0, "conduction_spin_splitting_coefficient_α_eV_Å": 0}, "ground_state": {"method": "r²SCAN+rVV10", "program": "dft", "energy_above_hull_meV_per_atom": 16, "magnetic_order": "none"}, "notes_on_the_results": {"notes": ["Without the coupling, neither edge is a threefold level that lies clear of the other bands, so no split-off energy is given.", "The remaining notes are on the crystal's structure and ground state.", "The crystal lies 16 meV per atom above another structure of this formula, one from Alexandria in space group C2/c."]}, "run_times": {"this_property": ["r²SCAN single point (12 atoms, 36 k-points): 14 s on 4 vCPUs (Intel Xeon).", "r²SCAN single point (12 atoms, 120 k-points): 25 s on 16 vCPUs (Intel Xeon).", "r²SCAN single point with band energies, 2 runs (12 atoms, 36 k-points): 6 s (bands at 105 k-points) and 23 s (bands at 37 k-points) on 16 vCPUs.", "r²SCAN single point with band energies (12 atoms, 36 k-points, bands at 15 k-points): 23 s on 4 vCPUs (Intel Xeon).", "r²SCAN+SOC single point with band energies (12 atoms, 36 k-points, with a search for the band edges over many further k-points): 27 s on 16 vCPUs (Intel Xeon).", "Together these used 24 vCPU-minutes."]}}